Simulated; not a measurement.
{"formula": "CsRbZrTe3", "space_group": "C2/c", "property": "relaxed structure and formation energy", "method": {"name": "r²SCAN+rVV10", "program": "dft"}, "notes": ["The values with spin–orbit coupling rest on a further run, with no atom moved. All the others leave it out.", "The hull is built from a list of measured and predicted phases of these elements, in the same method. Most of those were relaxed by a learned potential and then loosely by DFT, which in a few left the potential's cell as it was.", "In our tests the cohesive energies of 22 transition metals missed by 0.4 eV per atom on average, and a compound carries its elements' errors in proportion.", "A label such as Te1 counts that element's sites, in the structure's order.", "The formation energy is relative to bcc Cs, bcc Rb, ω-Zr (lower in r²SCAN+rVV10 than its usual form) and trigonal Te.", "Our list of phases has no other structure of this formula, so none was compared.", "Without spin–orbit coupling, a narrow gap in r²SCAN+rVV10 of a compound of Sb, Te, Hg or Tl can be too wide as well as too narrow."], "structure": {"cell": {"a": 8.054, "b": 17.482, "c": 7.618, "beta": 109.18}, "sites": [["Cs", "4e", 0, 0.2476, 0.25], ["Rb", "4e", 0, 0.6029, 0.25], ["Zr", "4e", 0, 0.9576, 0.25], ["Te", "4e", 0, 0.8001, 0.25], ["Te", "8f", 0.2306, 0.0509, 0.521]], "relaxed_in": "r²SCAN+rVV10", "before_relaxation": {"source": "a guess, made by putting other elements into a known structure and scaling its cell", "space_group": "C2/c", "cell": {"a": 8.744, "b": 17.143, "c": 7.729, "beta": 101.3}, "sites": [["Cs", "4e", 0, 0.2418, 0.25], ["Rb", "4e", 0, 0.5897, 0.25], ["Zr", "4e", 0, 0.9535, 0.25], ["Te", "4e", 0, 0.7993, 0.25], ["Te", "8f", 0.2047, 0.0361, 0.5005]]}}, "values": {"formation_energy_eV_per_atom": -1.204, "energy_above_hull_meV_per_atom": 40, "cohesive_energy_eV_per_atom": 3.72, "band_gap_eV": 1.16, "gap_is_direct": false, "least_direct_gap_eV": 1.3, "density_g_per_cm3": 4.54, "volume_Å3_per_atom": 42.21, "magnetic_order": "none", "formation_energy_with_spin_orbit_eV_per_atom": -1.199, "band_gap_with_spin_orbit_eV": 1.15, "least_direct_gap_with_spin_orbit_eV": 1.29, "dimensions_of_bonding": 3, "is_polar": false, "nearest_neighbours_Å": {"Zr–Te": 2.75, "Rb–Te": 3.45, "Cs–Te": 3.9}, "neighbours": {"Cs": "8 Te at 3.90 to 4.20 Å [distorted CsTe₈ cube]", "Rb": "5 Te (1 at 3.45, 2 at 3.54 and 2 at 3.57 Å)", "Zr": "5 Te (1 at 2.75, 2 at 2.80 and 2 at 2.94 Å) [ZrTe₅ trigonal bipyramid]", "Te1": "1 Zr at 2.75 Å, 1 Rb at 3.45 Å and 4 Cs (2 at 3.90 and 2 at 4.13 Å)", "Te2": "2 Zr at 2.80 and 2.94 Å (91° apart), 2 Rb at 3.54 and 3.57 Å and 2 Cs at 4.12 and 4.20 Å"}, "lowest_mixture_of_other_formulas": [{"formula": "Cs2ZrTe3", "space_group": "P2_1/c", "share_of_atoms": 0.5, "formation_energy_eV_per_atom": -1.27, "structure_is_by_analogy": true}, {"formula": "Rb2ZrTe3", "space_group": "P2_1/c", "share_of_atoms": 0.5, "formation_energy_eV_per_atom": -1.218, "structure_is_from": "the Materials Project"}], "energy_above_that_mixture_meV_per_atom": 40}, "notes_on_the_results": {"notes": ["DFT reaches this structure both by itself and after a learned potential has taken the relaxation's first steps. No distortion of lower symmetry was looked for, except any that an order of spins or orbitals brings, so the crystal may be unstable against one.", "Through its 5 Te, Zr shares edges with 2 Zr. That count leaves out Cs and Rb.", "No moments survive from a start with parallel spins.", "The band gap is indirect, from the zone-boundary point k = (0, 1, 0) to a point near k = (0.72, 0, −0.4). The least direct gap lies at the zone-boundary point k = (0, 1, 0). Here k is in the reciprocal axes of the conventional cell."], "on_the_method": {"known_error": "On compounds with a large volume per atom in our tests, it missed measured formation enthalpies by 0.06 eV per atom and volumes by 1.7% on average. Its competing phases and elements may have used any of our builds. Put on one zero, their energies agreed within 0.13 meV per atom in nine of ten, but about one magnetic run in fifty ended in another state."}}, "run_times": {"relaxation_and_ground_state": ["The learned potential PET-MAD, first guess at the structure, which DFT may not use (12 atoms): 10 s on 4 vCPUs (Intel Xeon).", "r²SCAN+rVV10 single point, 2 runs (12 atoms, 3×3×3 k-mesh, spin-polarised): 10 to 11 s each on 16 vCPUs (Intel Xeon).", "r²SCAN+rVV10 single point (12 atoms, 20 k-points): 16 s on 4 vCPUs (Intel Xeon).", "r²SCAN+rVV10 relaxation, 4 runs (12 atoms): from 13 s (20 k-points, 2 steps) to 27 s (3×3×3 k-mesh, 10 steps) on 16 vCPUs (Intel Xeon), summing to 78 s.", "r²SCAN+rVV10 single point with band energies, 3 runs (12 atoms, 3×3×3 k-mesh): from 9 s (bands at 15 k-points) to 20 s (bands at 69 k-points) on 16 vCPUs (Intel Xeon), summing to 38 s.", "r²SCAN+rVV10+SOC single point with band energies (12 atoms, 20 k-points, bands at 12 k-points): 28 s on 16 vCPUs (Intel Xeon).", "Together these used 46 vCPU-minutes."]}}